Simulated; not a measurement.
{"title": "A matched pair for the selective deposition of Mo: Mo(MeCp)(CO)₂(NO), with AcOH as the inhibitor, on TiN(100) and on Al₂O₃", "precursor": "Mo(MeCp)(CO)₂(NO) [dicarbonyl(methylcyclopentadienyl)(nitrosyl)molybdenum]", "inhibitor": "AcOH [acetic acid]", "co-reactant": "H₂ [hydrogen]", "series": ["Selective deposition: each precursor, after AcOH [acetic acid], on two surfaces. The first is bare TiN(100), and the second is amorphous Al₂O₃ with 7.2 OH per nm²", "Selective deposition: Mo(MeCp)(CO)₂(NO) [dicarbonyl(methylcyclopentadienyl)(nitrosyl)molybdenum], after each inhibitor, on two surfaces. The first is bare TiN(100), and the second is amorphous Al₂O₃ with 7.2 OH per nm²"], "method": "Plane-wave PAW DFT, on periodic slabs. Learned potentials quenched any glass and proposed the poses and paths, and r²SCAN+rVV10 refined the lowest, so it gives the structures, bond lengths and charges. The other functionals' energies are single points on those structures, with hybrids only where the slab has a gap. A lower pose or path may exist, and only a few sorts of first reaction were searched. On a layer those were up to three sorts at what is left of the surface, and one attack on the inhibitor.", "known_errors": "Such calculations failed our test of whether they predict a measured selectivity. A kinetic rule, which we fixed beforehand, turned their energies into a call of growth on one surface, on the other, or with no selectivity. It was right for 22 of 50 published cases (44%), where always saying “no selectivity” is right for 25. Of the 25 selective cases it got 6 and had 3 backwards, and it called 9 of the other 25 selective. Where all the functionals agreed it was right for 19 of 38. On 24 further cases it got 11, as does that same guess. This tests the slabs, the energies and that rule together, and says nothing of any one energy's accuracy. The simpler comparisons of rates that are given here weren't tested themselves, and neither they nor the methods' agreement should be read as a forecast of whether or where a film grows. Each surface is one small, ideal patch, which is taken to stay as it is. A rate is that of the most reactive site that was found, however scarce, so a face with few such sites can seem as reactive as one with many. Steps, grain boundaries, dirt, later reactions, the precursor's decomposition in the gas and the growth of nuclei are left out, so a ratio of first steps' rates isn't a film's selectivity. This method's transition states missed our check against measurements: r²SCAN+rVV10 put 18 of 19, mostly of small molecules on silicon and metals, lower against the gas than experiments do, and was off by 0.38 eV on average (76% of their mean size, or 3.7 decades in a rate at 250 °C), and rev-vdW-DF2 by 0.30 eV (59%). A second check judged r²SCAN+rVV10's mean errors by pass marks that we fixed beforehand. Its measurements are mostly of small molecules, and its desorptions mostly of weakly bound ones, near 200 K. The 55 free-energy barriers to desorption from metals were 22% off, mostly too high, which passes, but is no better than guessing one value for all (rev-vdW-DF2 was 30% off, mostly too low, and misses). Without Au and Ag r²SCAN+rVV10's error is 32%, which would miss. The 31 on bare oxides and graphite were 18% off, which passes (rev-vdW-DF2 was 29% off, and misses). The 20 prefactors of desorption were 1.5 decades off, mostly too high, which only just passes, but is no better than guessing one value for all. The 16 free-energy barriers to a first reaction on metals were 26% off, mostly too low, which misses (rev-vdW-DF2 was 26% off, mostly too low, and misses). The 14 free-energy barriers to a layer's decomposition on metals were 51% off, mostly too high, which misses, and is no better than guessing one value for all (rev-vdW-DF2 was 50% off, and misses). The worst was four times too high, in a perfect layer that left its fragments no free site, and 3 more layers gave no value. The 10 chances that a precursor reacts at a collision were 4.2 decades off, too high in 8, which misses, and is no better than guessing one value for all (rev-vdW-DF2 was 4.0 decades off, too high in 8, and misses). About half of those references are our estimates from the dose that saturates a face, whereas the calculation is for its best site. The 12 chances that H₂ or CH₄ reacts at a collision with a metal were 1.6 decades off, too high in 12, which passes (rev-vdW-DF2 was 1.0 decades off, too high in 10, and passes). The 43 full layers' densities were 27% off, which misses. On metals the outcome was right for 42 of 43 molecules that react on heating, and 18 of 27 that leave whole, which misses. Another 5 of its slowest cases hadn't ended. No rate was checked for a precursor of Mo, Ru or Hf, on a native oxide, or for any precursor on a layer. The Al₂O₃ slab isn't in its lowest form. The values here count from the slab as it was prepared, unless they say otherwise.", "definitions": "Energies are electronic ones, in eV, with no zero-point term. A binding energy, a top and a reaction energy count from the surface and the molecule apart, and are negative where they lie lower. A reaction's top is its highest saddle, or what stands in for one, and its products may lie higher still. Its barrier is that top above the whole molecule's bound state, as it's given. No barrier was searched between that state and the gas or a path's start, so the desorption barrier is taken as the binding's size. A reaction's values are those of the site where its path was followed, and its product may lie lower at another. A table of the fastest reaction's rates takes each method's own fastest at each temperature. But on a layer each reaction's way in from the gas was followed too, and gives the top where it's the harder step. A layer's loss counts from the intact layer, with any co-reactant apart. It's that of one of the better-held molecules, so a weaker one may go sooner, and the last ones later. A method that has no value for it is given r²SCAN+rVV10's in the fates. Those and the uptakes are a freshly dosed layer's, before any co-reactant. A star marks what is bound to the surface, and ·H a molecule or ligand that has taken up a hydrogen.", "rates": {"about": "Rates are by transition-state theory, from each named method's energies on r²SCAN+rVV10's structures, with a value for each temperature. The spread is the range of the methods' logarithms. rev-vdW-DF2 and optB88-vdW are close kin, so their agreement shows little. Gases are ideal, with their translation, rigid rotation, symmetry number and spin. Calculated vibrations are r²SCAN+rVV10's harmonic ones, of the whole molecule and of the surface's light atoms that it engages. A small imaginary one counts as real, and any under 50 cm⁻¹ is raised to that. Estimated vibrations come from a rule of ours, which turns a gas's rigid motions into soft vibrations and is fitted to calculated ones, so their prefactors are only typical ones. On 919 calculated states, most of them outside that fit, it misses the free energy's thermal part by 12% on average (about 13-fold in a rate at 280 °C), and by far more with bulky ligands, so it's shifted to match a like calculated state where there is one. For a bulky precursor that is bonded or reacting on an insulator's layer, that shift instead comes from fits of ours to how tightly its structure is held, made on about 4,000 calculated states. With each face left out in turn, they miss those states' thermal part by 5% on average (about threefold in a rate at 250 °C). They're less sure in the most crowded states, and at a top that is no saddle. On a conductor's layer the same fits are used, and are less sure, since they were made on insulators. They're corrected there by half of their mean miss on the clean face, for that precursor or else for others. Every site is taken to cover 0.2 nm², to match the calculated one, to ignore its neighbours and to trap each molecule that strikes it while it's empty. Desorption follows from that by detailed balance. “At once” marks a constant over kT/h, about 10¹³ s⁻¹, where this theory fails and no spread is given. A reaction's rate is how fast an unreacted site is converted for good, if that were its only reaction. A product can fall back until its by-product leaves, or until a further step uses it up, which is assumed to take a second. Only the time that a site spends unreacted is counted, so a rate can exceed that step's. A layer's group that leaves as a molecule counts as lost only once it's in the gas. An H atom that splits off an arriving molecule on a metal is assumed not to return. The rate includes the wait for a molecule, so it can't exceed the collisions, and methods that all reach that limit may still differ on the barrier. Tunnelling, other conformers and a weakly bound molecule's free gliding are left out, so the spread isn't the whole error. These are single steps on an ideal face, and not rates of growth.", "celsius": [150, 250, 350], "pressures_Pa": {"precursor": 10, "inhibitor": 100, "co-reactant": 100}}, "surfaces": {"TiN(100)": {"is": "bare TiN(100)", "work_function_eV": {"r²SCAN+rVV10": 2.79}}, "Al₂O₃": {"is": "amorphous Al₂O₃ with 7.2 OH per nm²", "note": "This is one patch of 1.1 nm² of one glass, whose sites differ from each other and from other patches'.", "slab's_band_edges_from_the_vacuum_eV": {"r²SCAN+rVV10": {"highest_filled": -6.72, "lowest_empty": -2.14}, "HSE06-D3(BJ)": {"highest_filled": -7.6, "lowest_empty": -1.92}}}}, "precursor_on_the_clean_surfaces": {"TiN(100)": {"cell": "1.16 nm², 104 atoms before the gas, 3×3 k-points and 540 eV", "whole_molecule": {"held_by": "1 bond between its N and the face's Ti and 3 bonds between its O and the face's Ti", "shortest_distances_Å": {"its N to the face's Ti": 1.99, "its O to the face's Ti": 2.03}, "its_most_stretched_bond": "N–O, by 11%", "bader_charge_of_the_bound_molecule_e": -1.47, "binding_energy_eV": {"r²SCAN+rVV10": -2.95, "rev-vdW-DF2": -2.28, "optB88-vdW": -2.58, "spread": "0.67 eV (23%)"}, "vibrations": "calculated", "desorption": {"log10_prefactor_per_second_at_250_C": 20.6, "log10_rate_constant_per_second": {"r²SCAN+rVV10": [-14.1, -7.4, -2.9], "rev-vdW-DF2": [-6.1, -0.9, 2.5], "optB88-vdW": [-9.7, -3.9, 0.1], "spread": [8.0, 6.5]}}}, "fastest_reaction_by_r²SCAN+rVV10_at_250_C": {"equation": "Mo(MeCp)(CO)₂(NO) → O* + C₈H₇MoNO₂*", "doubts": ["Some of these results are doubtful; see the notes after them."], "sort": "scission of its N–O bond", "lengths_at_its_top_Å": {"N–O, parting": 1.73}, "bader_charge_of_the_gas's_atoms_at_its_end_e": -2.4, "reaction_energy_eV": {"r²SCAN+rVV10": -4.46, "rev-vdW-DF2": -3.53, "optB88-vdW": -3.98, "spread": "0.93 eV (21%)"}, "vibrations": "calculated", "log10_prefactor_per_second_at_250_C": 13.2, "notes_on_the_results": {"doubts": ["Its reaction energy is that of a lower form of the product, to which no way was calculated."]}}, "other_reactions": [{"equation": "Mo(MeCp)(CO)₂(NO) → Mo(MeCp)(CO)(NO)* + CO*", "no_result": "DFT followed it, but its top, its product or its rate was unsound, so its values are left out. As calculated it wasn't clearly faster than those that are given, though it might be."}, {"equation": "Mo(MeCp)(CO)₂(NO) → Mo(MeCp)(CO)₂* + NO*", "doubts": ["Some of these results are doubtful; see the notes after them."], "r²SCAN+rVV10": {"reaction_energy_eV": -2.35}, "notes_on_the_results": {"doubts": ["At 250 °C its product mostly falls back.", "Its reaction energy is that of a lower form of the product, to which no way was calculated."]}}]}, "Al₂O₃": {"whole_molecule": {"held_by": "1 bond between its O and the face's Al", "shortest_distances_Å": {"its O to the face's Al": 2.09}, "bader_charge_of_the_bound_molecule_e": 0.0, "binding_energy_eV": {"r²SCAN+rVV10": -1.1, "rev-vdW-DF2": -0.94, "optB88-vdW": -1.22, "HSE06-D3(BJ)": -1.19, "ωB97M-V": -1.27, "spread": "0.33 eV (30%)"}, "vibrations": "calculated", "desorption": {"log10_prefactor_per_second_at_250_C": 18.5, "log10_rate_constant_per_second": {"r²SCAN+rVV10": [6.7, 8.9, 10.4], "rev-vdW-DF2": [8.6, 10.5, 11.8], "optB88-vdW": [5.2, 7.7, 9.4], "HSE06-D3(BJ)": [5.6, 8.1, 9.7], "ωB97M-V": [4.6, 7.3, 9.1], "spread": [4.0, 3.2, 2.7]}}}, "fastest_reaction_by_r²SCAN+rVV10_at_250_C": {"equation": "Mo(MeCp)(CO)₂(NO) → Mo(MeCp)(CO)(NO)* + CO", "sort": "loss of its CO to the gas", "lengths_at_its_top_Å": {"Mo–C, parting": 2.54, "Mo–O, forming": 2.17}, "reaction_energy_with_the_by_product_in_the_gas_eV": {"r²SCAN+rVV10": -0.05, "rev-vdW-DF2": 0.16, "optB88-vdW": -0.09, "HSE06-D3(BJ)": -0.17, "ωB97M-V": -0.63, "spread": "0.79 eV"}, "desorption_barrier_of_the_by_product_eV": {"r²SCAN+rVV10": 0.22, "rev-vdW-DF2": 0.19, "optB88-vdW": 0.25, "HSE06-D3(BJ)": 0.21, "ωB97M-V": 0.2, "spread": "0.06 eV (27%)"}, "vibrations": "calculated", "log10_prefactor_per_second_at_250_C": 11.9}, "other_reactions": [{"equation": "O–H* + Mo(MeCp)(CO)₂(NO) → O–Mo(CO)₂(NO)* + MeCpH", "doubts": ["Some of these results are doubtful; see the notes after them."], "r²SCAN+rVV10": {"reaction_energy_with_the_by_product_in_the_gas_eV": 0.77, "the_same_with_the_product_settled_to_a_lower_form_which_the_rates_do_not_use_eV": 0.52}, "notes_on_the_results": {"doubts": ["A stretch of its way has no located saddle, and a higher one may lie there.", "Its rate has the by-product leave before the product takes its settled form, which has more bonds to the face. If the two go together, the reaction may last more readily than its rate says, by up to 1.1 decades in r²SCAN+rVV10 at 250 °C.", "On its path the molecule comes near its periodic image, so the values include that contact."]}}]}}, "inhibitor_on_the_clean_surfaces": {"TiN(100)": {"cell": "1.16 nm², 104 atoms before the gas, 3×3 k-points and 540 eV", "doubts": ["Some of these results are doubtful; see the notes after them."], "whole_molecule": {"held_by": "1 bond between its O and the face's Ti and 1 hydrogen bond between its H and the face's N", "shortest_distances_Å": {"its O to the face's Ti": 2.17, "its H to the face's N": 1.56}, "its_most_stretched_bond": "O–H, by 9%", "bader_charge_of_the_bound_molecule_e": -0.11, "binding_energy_eV": {"r²SCAN+rVV10": -1.21, "rev-vdW-DF2": -1.04, "optB88-vdW": -1.12, "spread": "0.17 eV (14%)"}, "vibrations": "calculated", "desorption": {"log10_prefactor_per_second_at_250_C": 17.2, "log10_rate_constant_per_second": {"r²SCAN+rVV10": [3.3, 5.9, 7.7], "rev-vdW-DF2": [5.2, 7.5, 9.1], "optB88-vdW": [4.4, 6.8, 8.5], "spread": [1.9, 1.6, 1.4]}}}, "fastest_reaction_by_r²SCAN+rVV10_at_250_C": {"equation": "AcOH → OAc* + H*, by O–H scission, with the H going to the face's N", "sort": "scission of its O–H bond at the face's N", "lengths_at_its_top_Å": {"O–H, parting": 1.17, "H–N, forming": 1.35}, "bader_charge_of_the_gas's_atoms_at_its_end_e": -0.4, "reaction_energy_eV": {"r²SCAN+rVV10": -1.87, "rev-vdW-DF2": -1.57, "optB88-vdW": -1.7, "spread": "0.30 eV (16%)"}, "vibrations": "calculated"}, "notes_on_the_results": {"doubts": ["The program warned of the electronic state or energy of the bound molecule (density in vacuum)."]}}, "Al₂O₃": {"doubts": ["Some of these results are doubtful; see the notes after them."], "whole_molecule": {"held_by": "1 bond between its O and the face's Al and 1 hydrogen bond between its H and the face's O", "shortest_distances_Å": {"its O to the face's Al": 1.88, "its H to the face's O": 1.4}, "its_most_stretched_bond": "O–H, by 12%", "bader_charge_of_the_bound_molecule_e": -0.08, "binding_energy_eV": {"r²SCAN+rVV10": -1.5, "rev-vdW-DF2": -1.32, "optB88-vdW": -1.42, "HSE06-D3(BJ)": -1.42, "ωB97M-V": -1.42, "spread": "0.18 eV (12%)"}, "vibrations": "calculated", "desorption": {"log10_prefactor_per_second_at_250_C": 18.4, "log10_rate_constant_per_second": {"r²SCAN+rVV10": [1.2, 4.5, 6.7], "rev-vdW-DF2": [3.3, 6.2, 8.1], "optB88-vdW": [2.2, 7.4], "HSE06-D3(BJ)": [2.2, 7.4], "ωB97M-V": [2.2, 7.4]}}}, "fastest_reaction_by_r²SCAN+rVV10_at_250_C": {"equation": "OH* + AcOH → OAc* + H₂O", "sort": "condensation of its O–H with the face's O–H group", "lengths_at_its_top_Å": {"O–H, parting": 1.03, "H–O, forming": 1.53, "Al–O, forming": 2.64}, "reaction_energy_with_the_by_product_in_the_gas_eV": {"r²SCAN+rVV10": -0.63, "rev-vdW-DF2": -0.54, "optB88-vdW": -0.62, "HSE06-D3(BJ)": -0.71, "ωB97M-V": -0.67, "spread": "0.17 eV (27%)"}, "the_same_with_the_product_settled_to_a_lower_form_which_the_rates_do_not_use_eV": {"r²SCAN+rVV10": -0.81, "rev-vdW-DF2": -0.67, "optB88-vdW": -0.75, "HSE06-D3(BJ)": -0.77, "ωB97M-V": -0.9, "spread": "0.23 eV (28%)"}, "desorption_barrier_of_the_by_product_eV": {"r²SCAN+rVV10": 0.39, "rev-vdW-DF2": 0.35, "optB88-vdW": 0.35, "HSE06-D3(BJ)": 0.23, "ωB97M-V": 0.24, "spread": "0.16 eV (41%)"}, "vibrations": "calculated and estimated", "log10_prefactor_per_second_at_250_C": 13.4}, "other_reactions": [{"equation": "AcOH → OAc* + H*, by O–H scission", "doubts": ["Some of these results are doubtful; see the notes after them."], "r²SCAN+rVV10": {"reaction_energy_eV": -1.46}, "notes_on_the_results": {"doubts": ["At 250 °C its product mostly falls back.", "Its top is a saddle that a separate search of ours found, and wasn't converged again here.", "Its reaction energy is that of a lower form of the product, to which no way was calculated."]}}], "notes_on_the_results": {"doubts": ["One of the face's protons moved to, or well towards, another atom under the bound molecule. The binding includes that, and no barrier to it was searched for."]}}}, "inhibitor_layers": {"TiN(100)": {"form": "a layer of C₂H₃O₂ from AcOH, held by O–Ti bonds (AcOH → C₂H₃O₂* + ½ H₂)", "molecules_in_the_cell": 10, "molecules_per_nm2": 5.6, "height_Å": 4.5, "bonds_to_the_face": {"O–Ti": {"for_each_molecule": 2.0, "mean_Å": 2.05}}, "share_of_the_face_hidden_from_above": 0.87, "widest_opening_from_above_Å": 1.7, "widest_opening_with_one_missing_Å": 4.1, "energy_of_adding_the_first_eV": {"r²SCAN+rVV10": -2.52, "rev-vdW-DF2": -2.22, "optB88-vdW": -2.38, "spread": "0.30 eV (12%)"}, "loss_by_heat": {"equation": "C₂H₃O₂* → C₂H₃O* + O*", "doubts": ["An acid's layer on a metal may also decompose by C–H scission, which wasn't searched, and so may go far sooner than this.", "Some of these results are doubtful; see the notes after them."], "reaction_energy_eV": {"r²SCAN+rVV10": 1.97, "rev-vdW-DF2": 2.08, "optB88-vdW": 1.93, "spread": "0.15 eV (8%)"}, "vibrations": "calculated and estimated", "notes_on_the_results": {"doubts": ["By r²SCAN+rVV10 at 250 °C its product mostly falls back, so its rate of crossing is an upper limit on its decomposing by this path.", "In C₂H₃O₂* → C₂H₃O* + O* nothing was followed to the gas. Its products lie where the path ended, which may be far above their lowest places. So the molecule may decompose nearly as fast as it crosses that top."]}}, "loss_by_H₂": {"equation": "C₂H₃O₂* + H₂ → AcOH + H*", "doubts": ["Some of these results are doubtful; see the notes after them."], "note": "In r²SCAN+rVV10 its top is crossed far faster than this, and the rate is set by the escape of what leaves.", "reaction_energy_with_the_by_product_adsorbed_eV": {"r²SCAN+rVV10": 1.04, "rev-vdW-DF2": 1.06, "optB88-vdW": 1.09, "spread": "0.05 eV (5%)"}, "reaction_energy_with_the_by_product_in_the_gas_eV": {"r²SCAN+rVV10": 2.88, "rev-vdW-DF2": 2.73, "optB88-vdW": 2.93, "spread": "0.20 eV (7%)"}, "vibrations": "calculated", "log10_rate_per_molecule_per_second": {"r²SCAN+rVV10": [-26.1, -19.5, -15.0], "rev-vdW-DF2": [-24.4, -18.1, -13.8], "optB88-vdW": [-26.7, -20.0, -15.4], "spread": [2.3, 1.9, 1.6]}, "notes_on_the_results": {"doubts": ["Another proposed path, which might be lower, came to nothing in DFT.", "Its saddle is very loose, or another motion's."]}}}, "Al₂O₃": {"form": "a layer of C₂H₃O₂ from AcOH, held by O–Al bonds, in place of some of the face's OH (AcOH + OH* → C₂H₃O₂* + H₂O)", "height_Å": 2.7, "bonds_to_the_face": {"O–Al": {"for_each_molecule": 1.7, "mean_Å": 1.9}}, "hydrogen_bonds": {"the face's O–H to its O": {"for_each_molecule": 0.3, "mean_Å": 1.66}}, "share_of_the_face_hidden_from_above": 0.86, "widest_opening_from_above_Å": 1.9, "widest_opening_with_one_missing_Å": 3.0, "face's_protons_left_in_the_cell": {"O–H": 2}, "energy_of_adding_the_first_eV": {"r²SCAN+rVV10": -0.81, "rev-vdW-DF2": -0.65, "optB88-vdW": -0.74, "HSE06-D3(BJ)": -0.77, "ωB97M-V": -0.88, "spread": "0.23 eV (28%)"}, "loss_by_heat": {"equation": "C₂H₃O₂* + H* → AcOH", "doubts": ["Some of these results are doubtful; see the notes after them."], "reaction_energy_with_the_by_product_in_the_gas_eV": {"r²SCAN+rVV10": 1.82, "rev-vdW-DF2": 1.57, "optB88-vdW": 1.78, "HSE06-D3(BJ)": 1.63, "ωB97M-V": 1.86, "spread": "0.29 eV (16%)"}, "vibrations": "calculated and estimated", "notes_on_the_results": {"doubts": ["Its top has no imaginary vibration among the atoms that were moved, so it's very flat, or needs more of the face to move.", "Bonds other than its own changed too, and the energies include that.", "The step C₂H₃O₂* + H* → AcOH uses up a cell's 2 remaining acidic H, so by itself it can take at most 2 of its 6 molecules, and only thins the layer.", "The layer is crowded, in that its weakest molecule gains 1.1 eV less than a lone one in r²SCAN+rVV10. Any one molecule's loss can relieve that, so a fast loss may only thin the layer."]}}, "loss_by_H₂": {"equation": "C₂H₃O₂* + H₂ → AcOH + H*", "doubts": ["Some of these results are doubtful; see the notes after them."], "reaction_energy_with_the_by_product_in_the_gas_eV": {"r²SCAN+rVV10": 1.91, "rev-vdW-DF2": 1.73, "optB88-vdW": 1.91, "HSE06-D3(BJ)": 1.75, "ωB97M-V": 1.89, "spread": "0.18 eV (9%)"}, "vibrations": "calculated", "log10_rate_per_molecule_per_second": {"r²SCAN+rVV10": [-15.1, -10.7, -7.9], "rev-vdW-DF2": [-13.1, -9.7, -7.6], "optB88-vdW": [-15.1, -10.7, -8.0], "HSE06-D3(BJ)": [-13.2, -9.6, -7.5], "ωB97M-V": [-15.0, -11.1, -8.8], "spread": [2.0, 1.5, 1.3]}, "notes_on_the_results": {"doubts": ["The layer is crowded, in that its weakest molecule gains 1.1 eV less than a lone one in r²SCAN+rVV10. Any one molecule's loss can relieve that, so a fast loss may only thin the layer."]}}, "notes_on_the_results": {"doubts": ["At 200 °C, with the inhibitor at 100 Pa and what it gives off at 0.1 Pa, this layer's free energy is up to 0.5 eV a cell above that of a layer of 4 molecules, by r²SCAN+rVV10 and a lone molecule's thermal terms. So it would fill only with more of the inhibitor, or less of that gas."]}}}, "precursor_on_a_full_layer": {"TiN(100)": {"not_searched": ["The clean face's reaction Mo(MeCp)(CO)₂(NO) → Mo(MeCp)(CO)₂* + NO* wasn't searched here.", "The clean face's reaction Mo(MeCp)(CO)₂(NO) → Mo(MeCp)(CO)(NO)* + CO* wasn't searched here."], "whole_molecule": {"held_by": "no bond or hydrogen bond, going by distances", "shortest_distances_Å": {"its H to an inhibitor's H": 2.34}, "height_of_its_Mo_above_the_undisturbed_layer's_highest_heavy_atom_Å": 3.4, "bader_charge_of_the_bound_molecule_e": -0.03, "binding_energy_eV": {"r²SCAN+rVV10": -0.51, "rev-vdW-DF2": -0.4, "optB88-vdW": -0.61, "spread": "0.21 eV (41%)"}, "vibrations": "estimated", "desorption": {"log10_rate_constant_per_second": {"r²SCAN+rVV10": ["at once", "at once", "at once"], "rev-vdW-DF2": ["at once", "at once", "at once"], "optB88-vdW": [12.0, "at once", "at once"]}}}, "fastest_reaction_by_r²SCAN+rVV10_at_250_C": {"equation": "[C₂H₃O₂]* + Mo(MeCp)(CO)₂(NO) → [C₂H₃O₂]Mo(MeCp)(CO)(NO)* + CO, where the inhibitor's group is in square brackets", "doubts": ["Its way in between the inhibitors wasn't followed all the way from the gas, and may have a higher point.", "Some of these results are doubtful; see the notes after them."], "sort": "an attack at a lone pair of the inhibitor's O", "lengths_at_its_top_Å": {"Mo–C, parting": 2.58, "Mo–O, forming": 2.17}, "reaction_energy_with_the_by_product_in_the_gas_eV": {"r²SCAN+rVV10": 1.63, "rev-vdW-DF2": 1.84, "optB88-vdW": 1.54, "spread": "0.30 eV (18%)"}, "desorption_barrier_of_the_by_product_eV": {"r²SCAN+rVV10": 0.18, "rev-vdW-DF2": 0.15, "optB88-vdW": 0.2, "spread": "0.05 eV (28%)"}, "vibrations": "estimated", "log10_prefactor_per_second_at_250_C": 11.3, "notes_on_the_results": {"doubts": ["Its saddle wasn't followed down to the reactants and the products.", "Other bonds changed too, or an inhibitor was pushed up, and the energies include that."]}}}, "Al₂O₃": {"doubts": ["Some of these results are doubtful; see the notes after them."], "not_searched": ["The products of loss of its CO to the gas didn't keep their bonds as DFT relaxed them."], "whole_molecule": {"held_by": "no bond or hydrogen bond, going by distances", "shortest_distances_Å": {"its O to the face's Al": 3.07}, "height_of_its_Mo_above_the_undisturbed_layer's_highest_heavy_atom_Å": 1.7, "bader_charge_of_the_bound_molecule_e": -0.02, "binding_energy_eV": {"r²SCAN+rVV10": -0.7, "rev-vdW-DF2": -0.53, "optB88-vdW": -0.83, "HSE06-D3(BJ)": -0.65, "ωB97M-V": -0.77, "spread": "0.30 eV (43%)"}, "vibrations": "estimated", "desorption": {"log10_prefactor_per_second_at_250_C": 17.9, "log10_rate_constant_per_second": {"r²SCAN+rVV10": [10.8, 12.2, 13.1], "rev-vdW-DF2": [12.9, "at once", "at once"], "optB88-vdW": [9.3, 11.0, 12.1], "HSE06-D3(BJ)": [11.5, 12.8, "at once"], "ωB97M-V": [10.1, 11.6, 12.6], "spread": [3.6, null, null]}}}, "other_reactions": [{"equation": "O–H* + Mo(MeCp)(CO)₂(NO) → O–Mo(CO)₂(NO)* + MeCpH", "doubts": ["Some of these results are doubtful; see the notes after them."], "r²SCAN+rVV10": {"reaction_energy_with_the_by_product_in_the_gas_eV": 2.19}, "notes_on_the_results": {"doubts": ["The search met a form of the layer that lies 0.28 eV below the one that it was given, and its energies count from that.", "The search moved inhibitors by up to 2.5 Å across the face, and the energies include that. No barrier to those moves was calculated, so the layer may block more than this shows.", "Other bonds changed too, or an inhibitor was pushed up, and the energies include that."]}}], "notes_on_the_results": {"doubts": ["The search met a form of the layer that lies 0.28 eV below the one that it was given, and its energies count from that.", "D3's coefficients for Mo switch near these structures, by a step of about 0.11 eV for each such atom, so HSE06-D3(BJ)'s values are less sure."]}}}, "precursor_on_a_layer_with_one_molecule_missing": {"TiN(100)": {"not_searched": ["No further reaction was searched, since in the learned potential the precursor reacts freely with the face itself."], "whole_molecule": {"held_by": "bonding of its O to the face's Ti", "shortest_distances_Å": {"its O to the face's Ti": 2.18}, "height_of_its_Mo_above_the_undisturbed_layer's_highest_heavy_atom_Å": 0.3, "bader_charge_of_the_bound_molecule_e": -0.1, "binding_energy_eV": {"r²SCAN+rVV10": -1.29, "rev-vdW-DF2": -0.97, "optB88-vdW": -1.36, "spread": "0.39 eV (30%)"}, "vibrations": "estimated", "desorption": {"log10_prefactor_per_second_at_250_C": 18.9, "log10_rate_constant_per_second": {"r²SCAN+rVV10": [4.2, 7.0, 8.9], "rev-vdW-DF2": [8.1, 10.2, 11.6], "optB88-vdW": [3.4, 6.4, 8.4], "spread": [4.7, 3.8, 3.2]}}}, "fastest_reaction_by_r²SCAN+rVV10_at_250_C": {"equation": "Mo(MeCp)(CO)₂(NO) → O* + C₈H₇MoNO₂*", "sort": "scission of its N–O bond", "lengths_at_its_top_Å": {"N–O, parting": 1.68}, "reaction_energy_eV": {"r²SCAN+rVV10": -2.66, "rev-vdW-DF2": -1.95, "optB88-vdW": -2.56, "spread": "0.71 eV (27%)"}, "vibrations": "estimated", "log10_prefactor_per_second_at_250_C": 11.8}}, "Al₂O₃": {"doubts": ["Some of these results are doubtful; see the notes after them."], "whole_molecule": {"held_by": "no bond or hydrogen bond, going by distances", "shortest_distances_Å": {"its H to an inhibitor's O": 2.27}, "height_of_its_Mo_above_the_undisturbed_layer's_highest_heavy_atom_Å": 0.1, "bader_charge_of_the_bound_molecule_e": 0.0, "binding_energy_eV": {"r²SCAN+rVV10": -0.89, "rev-vdW-DF2": -0.78, "optB88-vdW": -1.14, "HSE06-D3(BJ)": -0.97, "ωB97M-V": -1.06, "spread": "0.36 eV (40%)"}, "vibrations": "estimated", "desorption": {"log10_prefactor_per_second_at_250_C": 17.9, "log10_rate_constant_per_second": {"r²SCAN+rVV10": [8.6, 10.4, 11.6], "rev-vdW-DF2": [10.0, 11.5, 12.5], "optB88-vdW": [5.6, 8.0, 9.5], "HSE06-D3(BJ)": [7.7, 9.6, 10.9], "ωB97M-V": [6.6, 8.8, 10.2], "spread": [4.4, 3.5, 3.0]}}}, "fastest_reaction_by_r²SCAN+rVV10_at_250_C": {"equation": "[C₂H₃O₂]* + Mo(MeCp)(CO)₂(NO) → [C₂H₃O₂]Mo(MeCp)(CO)(NO)* + CO, where the inhibitor's group is in square brackets", "doubts": ["Some of these results are doubtful; see the notes after them."], "sort": "an attack at a lone pair of the inhibitor's O", "lengths_at_its_top_Å": {"Mo–C, parting": 2.46, "Mo–O, forming": 2.44}, "reaction_energy_with_the_by_product_in_the_gas_eV": {"r²SCAN+rVV10": 0.67, "rev-vdW-DF2": 0.78, "optB88-vdW": 0.45, "HSE06-D3(BJ)": 0.58, "ωB97M-V": 0.22, "spread": "0.56 eV (84%)"}, "desorption_barrier_of_the_by_product_eV": {"r²SCAN+rVV10": 0.25, "rev-vdW-DF2": 0.18, "optB88-vdW": 0.26, "HSE06-D3(BJ)": 0.22, "ωB97M-V": 0.26, "spread": "0.08 eV (32%)"}, "vibrations": "calculated and estimated", "log10_prefactor_per_second_at_250_C": 12.9, "notes_on_the_results": {"doubts": ["Its saddle wasn't followed down to the reactants and the products.", "The search met a form of the layer that lies 0.39 eV below the one that it was given, and its energies count from that."]}}, "other_reactions": [{"equation": "Mo(MeCp)(CO)₂(NO) → Mo(MeCp)(CO)(NO)* + CO", "r²SCAN+rVV10": {"reaction_energy_with_the_by_product_in_the_gas_eV": 1.33}, "notes_on_the_results": {"doubts": ["The search met a form of the layer that lies 0.39 eV below the one that it was given, and its energies count from that."]}}, {"equation": "O–H* + Mo(MeCp)(CO)₂(NO) → O–Mo(CO)₂(NO)* + MeCpH", "doubts": ["Its way in between the inhibitors wasn't followed all the way from the gas, and may have a higher point.", "Some of these results are doubtful; see the notes after them."], "r²SCAN+rVV10": {"reaction_energy_with_the_by_product_in_the_gas_eV": 1.98}, "notes_on_the_results": {"doubts": ["Its saddle wasn't followed down to the reactants and the products.", "The search met a form of the layer that lies 0.39 eV below the one that it was given, and its energies count from that.", "Other bonds changed too, or an inhibitor was pushed up, and the energies include that."]}}], "notes_on_the_results": {"doubts": ["The search met a form of the layer that lies 0.39 eV below the one that it was given, and its energies count from that.", "D3's coefficients for Mo switch near these structures, by a step of about 0.11 eV for each such atom, so HSE06-D3(BJ)'s values are less sure."]}}}, "comparison": {"about": "These are calculated steps on ideal slabs, and no forecast of whether or where a film grows, even where the methods agree. A rule that we built on such steps called 22 of 50 published cases of selective deposition rightly (44%), where always saying “no selectivity” gets 25. What follows comes from the same states as the rates above. The precursor's uptake is how often an empty site gains it for at least a second. Where the bound molecule stays that long, every collision is assumed to count, less any that a calculated saddle before that state turns back. Otherwise it's the collisions times the chance of its likeliest reaction that leaves its central atom there. It has a range where a product can fall back or carry that atom off, or where the whole molecule, if it ignored its neighbours, would fill most sites but leaves within a second, as the further step that uses that state up takes a second or no time. Where r²SCAN+rVV10 has a by-product leave within that second, its calculated exit is the further step, and gives no range. By our own criterion the inhibitor stays where a lone molecule takes the layer's form within 100 s at 100 Pa, and then can't return to the gas within a second. A form that loses an H to a metal, or an acidic one to a bare metallic nitride's N or a metal's adsorbed O (whose hop to the metal is assumed), stays instead unless it's over 0.2 eV uphill in free energy, with that H adsorbed or gone as H₂ at 0.1 Pa, and always where we lack the H's energy. The layer is then taken to be complete, unless heat removes one of its molecules, or takes one over the top of a scission on a metal (other than a β hydrogen's), within a second, which may only thin it, and the precursor then has no rate. Nor has it where a form that wouldn't last crosses such a top, or loses one of two fragments other than H, sooner than it returns to the gas. Otherwise, where no form stays the surface is taken to be clean, though a few molecules may still break there, and where only another form does, whose layer wasn't calculated, the precursor has no rate. A layer is full by our own cut-off on what a further molecule gains, and a missing molecule's site is as it was before the inhibitor came. Further bonds, cross-links and reactions of a molecule's leftover ligands are left out, and only a few sorts of loss were searched. A form that has given off a by-product is assumed not to return, though on a hydroxylated oxide it might, by taking a neighbouring OH's proton.", "the_inhibitor's_fate": {"TiN(100)": {"note": "These leave out a possible way of decomposing, which wasn't searched.", "r²SCAN+rVV10": ["stays", "stays", "stays"], "rev-vdW-DF2": ["stays", "stays", "stays"], "optB88-vdW": ["stays", "stays", "stays"]}, "Al₂O₃": {"rev-vdW-DF2": ["stays but may not fill its layer", "stays but may not fill its layer", "stays but may not fill its layer"], "optB88-vdW": ["stays but may not fill its layer", "stays but may not fill its layer", "stays but may not fill its layer"], "ωB97M-V": ["stays but may not fill its layer", "stays but may not fill its layer", "stays but may not fill its layer"]}}, "log10_of_the_precursor's_uptake_on_TiN(100)_over_that_on_Al₂O₃": {"without the inhibitor": {"r²SCAN+rVV10": [8.9, 8.0], "rev-vdW-DF2": [10.3, 9.2, 8.6], "optB88-vdW": [7.7, 6.7, 6.2]}}, "at_250_C": {"the inhibitor": "By r²SCAN+rVV10, on TiN(100) the inhibitor stays, and on Al₂O₃ it stays but may not fill its layer. On TiN(100) the layer's form lasts only if the H that it loses is carried off. On TiN(100) the layer may decompose far sooner than calculated, by a scission that wasn't searched. On Al₂O₃ the full layer's free energy is up to 0.4 eV a cell above that of 4 of its 6 molecules, with its by-product at 0.1 Pa, so it may not fill.", "without the inhibitor": "By r²SCAN+rVV10, on TiN(100) the precursor binds by 3.0 eV and stays, and is assumed to be taken up at every collision, which is an upper limit, as any barrier on its way in is left out. On Al₂O₃ the precursor is taken up by reacting (Mo(MeCp)(CO)₂(NO) → Mo(MeCp)(CO)(NO)* + CO), at about 10^-4 s⁻¹. Its calculated uptake is at least tenfold faster on TiN(100) by all 3 methods."}}, "run_times": {"about": "Measured hours of all the calculations that this pair draws on, most of which other records share. A card is a GPU.", "programs": ["dft", "dft", "PET-MAD-S 1.6.0", "dft-python", "simple-dftd3 1.7"], "r²SCAN+rVV10": {"core_hours": 2119.99}, "rev-vdW-DF2": {"core_hours": 169.62}, "optB88-vdW": {"core_hours": 288.2}, "HSE06-D3(BJ)": {"core_hours": 75.28, "card_hours": 0.14}, "ωB97M-V": {"core_hours": 266.37, "card_hours": 0.24}, "searches, and other runs": {"core_hours": 1236.54, "card_hours": 0.38}}}